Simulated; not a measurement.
{"formula": "SrBi2Te4", "space_group": "R-3m", "property": "Bader charges", "method": {"name": "r²SCAN+rVV10, with Bader's analysis of the density", "program": "our DFT code", "known_error": "In our tests on over 100 crystals, our DFT code's and VASP's mean charges of an element differed by 0.01 e in the median, and by about 0.3 e at most, in perchlorates, where our DFT code's match a calculation with all the electrons."}, "notes": ["Sites are numbered by element in the order of the structure's list, and are given only where an element's atoms differ by 0.05 e or more.", "A Bader charge is not an oxidation state: in a salt it's usually smaller, and in an alloy it also counts how the atoms share the space.", "Our own script averages the atoms' charges, and gives any maximum of the density on a bond between two like atoms of a non-metal or metalloid to those atoms.", "The values leave out spin–orbit coupling.", "The remaining notes are on the crystal's structure and ground state.", "Without spin–orbit coupling, the gap in r²SCAN+rVV10 of a compound of Pb, Bi or Po can be far wider than the real one, as it is in PbTe and Bi₂Te₃.", "With spin–orbit coupling a gap in r²SCAN+rVV10 is usually too narrow, so it needn't be nearer the real one than the gap without."], "structure": {"cell": {"a": 4.482, "c": 43.178}, "sites": [["Sr", "3a", 0, 0, 0], ["Bi", "6c", 0, 0, 0.4273], ["Te", "6c", 0, 0, 0.1322], ["Te", "6c", 0, 0, 0.2864]], "relaxed_in": "r²SCAN+rVV10", "starting_structure": "a calculated one, made by putting other elements into a structure from the Materials Project or the Crystallography Open Database and relaxing it with the learned potential PET-OMat"}, "values": {"mean_charges_e": {"Sr": 1.44, "Bi": 0.83, "Te": -0.78}, "charges_of_unlike_sites_e": {"Te1": -0.46, "Te2": -1.09}, "mean_basin_volumes_Å3": {"Sr": 20.3, "Bi": 27.4, "Te": 43.8}}, "ground_state": {"method": "r²SCAN+rVV10", "program": "our DFT code", "energy_above_hull_meV_per_atom": 39, "magnetic_order": "none"}, "run_times": {"this_property": ["Our DFT code, r²SCAN+rVV10 single point with Bader charges (7 atoms, 169 k-points): 21 s on 4 vCPUs (AMD EPYC)."]}}